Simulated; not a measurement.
{"formula": "Gd2WO6", "space_group": "P2_12_12_1", "property": "band gap", "method": {"name": "HSE06, without phonons or spin–orbit coupling, but for the values that name the coupling", "program": "dft", "known_error": "In our tests on 35 oxides of early transition metals to which it gave over 4 eV, HSE06's gap was always wider than the measured one, mostly an edge of absorption, by 1.0 eV on average."}, "notes": ["HSE06's band edges were sought on its k-mesh, at points where the ground state's bands lie at or near their edges, and where its own levels pointed to a narrower gap. So a place that symmetry doesn't fix is usually taken from those bands, and is only rough.", "That is with the moments along c, and is only an estimate, since a magnet's band edges may be other states in the two methods.", "Coordinates of k are in the reciprocal axes of the conventional cell.", "The remaining notes are on the crystal's structure and ground state.", "A real form can lie above another if it is made at high pressure or temperature. DFT can also misrank two forms, as r²SCAN puts rutile above anatase, and hcp Co above bcc.", "r²SCAN can choose the wrong magnetic order, or give one to a crystal that really has none."], "caution": "The crystal's structure or ground state is in some doubt; see the notes after the results.", "structure": {"cell": {"a": 5.285, "b": 9.15, "c": 10.016}, "sites": [["Gd", "4a", 0.0218, 0.1037, 0.4648], ["Gd", "4a", 0.0342, 0.2194, 0.8712], ["W", "4a", 0.0405, 0.4954, 0.3482], ["O", "4a", 0.077, 0.8464, 0.0288], ["O", "4a", 0.173, 0.9518, 0.2924], ["O", "4a", 0.1872, 0.6364, 0.8201], ["O", "4a", 0.1897, 0.6383, 0.2379], ["O", "4a", 0.226, 0.112, 0.0668], ["O", "4a", 0.2495, 0.5898, 0.492]], "relaxed_in": "r²SCAN", "starting_structure": "a calculated one from the Materials Project"}, "values": {"band_gap_eV": 4.95, "gap_type": "direct", "valence_top_at": "near k = (0, 0.39, 0.5)", "conduction_bottom_at": "near k = (0, 0.39, 0.5)", "least_direct_gap_eV": 4.95, "band_gap_with_spin_orbit_eV": 4.87}, "ground_state": {"method": "r²SCAN", "program": "dft", "energy_above_hull_meV_per_atom": 8, "band_gap_eV": 3.8, "band_gap_with_spin_orbit_eV": 3.72, "magnetic_order": "antiferromagnetic", "kind_of_order_is_decided_in_this_method": false}, "notes_on_the_results": {"notes": ["The gap with spin–orbit coupling is HSE06's, less the 0.08 eV that the coupling takes from the gap in r²SCAN on this structure.", "The remaining notes are on the crystal's structure and ground state.", "The crystal lies 8 meV per atom above another structure of this formula, one built by analogy with a form of Sm₂WO₆, in space group P2/c.", "The magnetic order is undecided, since the lowest states are too close to rank with confidence."]}, "run_times": {"this_property": ["HSE06 single point with band energies (36 atoms, 12 k-points, bands at 2 k-points, spin-polarised): 7.7 min on 16 vCPUs (AMD EPYC)."]}}